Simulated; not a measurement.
{"formula": "Cm(NO3)(OH)2", "space_group": "P2_1", "property": "relaxed structure and formation energy", "method": {"name": "r²SCAN+rVV10", "program": "dft", "known_error": "On compounds of Pa to Cm in our tests, with or without rVV10, it missed over 50 measured formation enthalpies by 0.07 to 0.08 eV per atom and 147 volumes by 2.2% on average."}, "notes": ["DFT took every step of the relaxation. No distortion of lower symmetry was looked for, except any that an order of spins or orbitals brings, so the crystal may be unstable against one.", "The values with spin–orbit coupling rest on a further run, with no atom moved and the spins started along c. All the others leave it out. With Pa to Cm we haven't tested the coupling's effect on the formation energy against measurement, and it can differ much between functionals and between programs.", "The hull is built from a list of measured and predicted phases of these elements, in the same method. Most of those were relaxed by a learned potential and then loosely by DFT, which in a few left the potential's cell as it was.", "In our tests the cohesive energies of Th to Cm missed by up to 1 eV per atom.", "The density takes Cm's mass number as 247.", "The formation energy leaves out zero-point energy, which matters with so much hydrogen.", "A label such as H1 counts that element's sites, in the structure's order.", "Our list of phases has no other structure of this formula, so none was compared.", "Nearly all the compounds of Cm from which the hull is built are copies of like elements' compounds, so a missing competing phase is likelier than usual.", "Curium has no stable isotope, so this crystal is radioactive.", "Its gap is called direct or indirect in the zone of the magnetic cell, which is twice as large as the crystal's primitive cell and folds its bands.", "The gap in r²SCAN+rVV10 is typically 20 to 30% too narrow, by our tests.", "With spin–orbit coupling a gap in r²SCAN+rVV10 is usually too narrow, so it needn't be nearer the real one than the gap without.", "r²SCAN+rVV10 can choose the wrong magnetic order, or give one to a crystal that really has none."], "structure": {"cell": {"a": 6.284, "b": 3.801, "c": 7.671, "beta": 98.02}, "sites": [["Cm", "2a", 0.233, 0, 0.4017], ["N", "2a", 0.2804, 0.3877, 0.0621], ["H", "2a", 0.1077, 0.9947, 0.7644], ["H", "2a", 0.3356, 0.4795, 0.6904], ["O", "2a", 0.0281, 0.0021, 0.6467], ["O", "2a", 0.158, 0.1272, 0.065], ["O", "2a", 0.3139, 0.527, 0.9252], ["O", "2a", 0.3717, 0.502, 0.2105], ["O", "2a", 0.3769, 0.4936, 0.5736]], "relaxed_in": "r²SCAN+rVV10", "before_relaxation": {"source": "a guess, made by putting other elements into another crystal's structure, with its cell estimated from like compounds, by learned potentials and a fit to DFT's volumes", "space_group": "P2_1", "cell": {"a": 6.357, "b": 3.718, "c": 7.758, "beta": 96.68}, "sites": [["Cm", "2a", 0.2374, 0, 0.4099], ["N", "2a", 0.2795, 0.3696, 0.0713], ["H", "2a", 0.0924, 0.9991, 0.7595], ["H", "2a", 0.34, 0.4805, 0.6932], ["O", "2a", 0.0198, 0.0085, 0.6418], ["O", "2a", 0.1541, 0.1076, 0.0837], ["O", "2a", 0.3108, 0.5003, 0.9306], ["O", "2a", 0.3749, 0.4937, 0.2151], ["O", "2a", 0.3779, 0.495, 0.5752]]}}, "values": {"formation_energy_eV_per_atom": -1.6, "energy_above_hull_meV_per_atom": 0, "cohesive_energy_eV_per_atom": 4.69, "band_gap_eV": 3.19, "gap_is_direct": false, "least_direct_gap_eV": 3.25, "density_g_per_cm3": 6.28, "volume_Å3_per_atom": 10.08, "magnetic_order": "antiferromagnetic", "kind_of_order_is_decided_in_this_method": true, "net_moment_μB_per_formula_unit": 0.0, "formation_energy_with_spin_orbit_eV_per_atom": -1.589, "band_gap_with_spin_orbit_eV": 2.61, "dimensions_of_bonding": 2, "is_polar": true, "nearest_neighbours_Å": {"H–O": 0.97, "N–O": 1.22, "Cm–O": 2.4}, "neighbours": {"Cm": "9 O at 2.40 to 2.63 Å", "N": "3 O (1 at 1.22, 1 at 1.26 and 1 at 1.28 Å)", "H1": "1 O at 0.97 Å, facing 1 O at 2.34 Å (O–H···O 153°)", "H2": "1 O at 0.97 Å, facing 1 O at 1.83 Å (O–H···O 166°)", "O1 and O5": "1 H at 0.97 Å and 3 Cm at 2.40 to 2.51 Å", "O2": "1 N at 1.26 Å and 1 Cm at 2.61 Å", "O3": "1 N at 1.22 Å", "O4": "1 N at 1.28 Å and 2 Cm at 2.62 and 2.63 Å"}, "shortest_distances_of_other_pairs_Å": {"Cm–Cm": 3.8}, "lowest_mixture_of_other_formulas": [{"formula": "Cm(OH)3", "space_group": "P6_3/m", "share_of_atoms": 0.518, "formation_energy_eV_per_atom": -2.036, "structure_is_by_analogy": true}, {"formula": "Cm(NO3)3", "space_group": "P2_1/c", "share_of_atoms": 0.481, "formation_energy_eV_per_atom": -1.027, "structure_is_by_analogy": true}], "energy_above_that_mixture_meV_per_atom": -50}, "notes_on_the_results": {"notes": ["Through its 9 O, Cm shares faces with 2 Cm, edges with 4 Cm and 1 N, and a corner with 1 N. Through its 3 O, N shares an edge with 1 Cm, and a corner with 1 Cm.", "The strongest bonds, judged by their lengths, form layers, and the shortest contact between those is H–O at 1.83 Å. Between atoms other than H it is O–O at 2.78 Å.", "The formation energy is relative to antiferromagnetic distorted double hcp Cm, N₂ molecules, H₂ molecules and O₂ molecules.", "The relaxed crystal is itself among the listed phases, one built by analogy with a form of GdNH₂O₅."]}, "run_times": {"relaxation_and_ground_state": ["r²SCAN+rVV10 single point, 6 runs (18 atoms, spin-polarised): from 33 s (36 k-points, light settings) to 65 s (54 k-points) on 4 vCPUs (AMD EPYC), summing to 4.1 min.", "r²SCAN+rVV10 single point, 9 runs (spin-polarised, light settings): from 11 s (18 atoms, 36 k-points) to 22 s (36 atoms, 24 k-points) on 16 vCPUs (AMD EPYC), summing to 2.4 min.", "r²SCAN+rVV10 relaxation, 4 runs (spin-polarised): from 63 s (18 atoms, 200 k-points, 2 steps) to 7.8 min (36 atoms, 120 k-points, 4 steps) on 16 vCPUs (AMD EPYC), summing to 13 min.", "r²SCAN+rVV10 single point with band energies, 3 runs (36 atoms, spin-polarised): from 57 s (24 k-points, bands at 15 k-points) to 3.7 min (120 k-points, bands at 111 k-points) on 16 vCPUs (AMD EPYC), summing to 7.3 min.", "r²SCAN+rVV10+SOC single point with band energies, 2 runs (36 atoms, 24 k-points): 5.8 min (bands at 15 k-points) and 90 min (with a search for the band edges over many further k-points) on 16 vCPUs (AMD EPYC).", "Together these used 32 vCPU-hours."]}}